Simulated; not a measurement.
{"formula": "NaAs4O6Br", "space_group": "Pnma", "property": "orbital make-up of the electronic states", "method": {"name": "r²SCAN+rVV10, with Löwdin's projections of the states", "program": "our DFT code", "known_error": "In our tests on 61 crystals, our DFT code and VASP agreed within 0.05 eV on a centre and 1 point on a share nine times in ten, but another choice of orbitals often changes a share by 10 to 60% of itself, and typically moves a centre by 0.1 eV, or by 0.3 for an early metal's d and 0.7 for a metal's p."}, "notes": ["Our DFT code projects the states on free atoms' orbitals, made orthogonal by Löwdin's method, and our own script averages over energy, so counts and shares are approximate.", "A shell's centre is the mean energy of the middle 80% of its filled states, over all its element's atoms, and its marks are the means around their 10% and 90% points. Its count includes its share of the bonds, so a formally empty shell has one too.", "What a shell has below the lowest energy that is counted, as in the 2s bands of N, O and F, is left out, so its count can be short.", "Energies are from the valence-band top, and states are counted down to −12 eV, or −17 for As 4s. A shell may have gaps between its marks, so its centre is a mean and needn't be a level. Weight in a distant band can pull a mark far out, and the centre too.", "The shares of the highest filled and the lowest empty state are means over any states that are degenerate with them. Those within 0.3 eV can differ, since a flatter band nearby can outweigh that state.", "The rest of the states lies in shells that aren't named, such as most elements' outer s, or in no orbital, as between the atoms. Most metals' empty p shells aren't projected on, so their neighbours' counts and shares take in part of that weight.", "These states are calculated without spin–orbit coupling, which would split Br 4p.", "The remaining notes are on the crystal's structure and ground state.", "The gap in r²SCAN+rVV10 is typically 20 to 30% too narrow, by our tests."], "values": {"filled_shells": {"As 4s": {"electrons_per_atom": 1.4, "centre_eV": -7.64, "lower_mark_eV": -11.9, "upper_mark_eV": -1.2}, "As 4p": {"electrons_per_atom": 1.7, "centre_eV": -4.55, "lower_mark_eV": -7.1, "upper_mark_eV": -1.4}, "O 2p": {"electrons_per_atom": 4.9, "centre_eV": -4.02, "lower_mark_eV": -8.0, "upper_mark_eV": -1.7}, "Br 4p": {"electrons_per_atom": 5.6, "centre_eV": -1.3, "lower_mark_eV": -3.0, "upper_mark_eV": -0.3}}, "shares_within_0.3_eV_of_the_valence_band_top_percent": {"Br 4p": 51, "O 2p": 21, "As 4s": 16, "As 4p": 10, "the rest": 2}, "shares_within_0.3_eV_of_the_conduction_band_bottom_percent": {"As 4p": 65, "O 2p": 13, "As 4s": 3, "Br 4p": 1, "the rest": 18}, "shares_of_the_highest_filled_state_percent": {"Br 4p": 42, "O 2p": 26, "As 4s": 21, "As 4p": 9, "the rest": 2}, "shares_of_the_lowest_empty_state_percent": {"As 4p": 65, "O 2p": 9, "As 4s": 6, "Br 4p": 1, "the rest": 19}}, "structure": {"cell": {"a": 18.675, "b": 5.237, "c": 7.992}, "sites": [["Na", "4c", 0.0567, 0.25, 0.0942], ["As", "4c", 0.0449, 0.25, 0.6486], ["As", "4c", 0.1791, 0.25, 0.4069], ["As", "4c", 0.3337, 0.25, 0.7072], ["As", "4c", 0.3863, 0.25, 0.3304], ["O", "4c", 0.1389, 0.25, 0.61], ["O", "4c", 0.4051, 0.25, 0.5502], ["O", "8d", 0.0463, 0.5011, 0.8028], ["O", "8d", 0.1214, 0.0013, 0.3229], ["Br", "4c", 0.2156, 0.25, 0.0004]], "relaxed_in": "r²SCAN+rVV10", "starting_structure": "a measured one from the Crystallography Open Database"}, "ground_state": {"method": "r²SCAN+rVV10", "program": "our DFT code", "energy_above_hull_meV_per_atom": 0, "magnetic_order": "none"}, "run_times": {"this_property": ["Our DFT code, r²SCAN+rVV10 single point with density of states (48 atoms, 60 k-points, 231-point k-mesh for the density of states): 2.2 min on 16 vCPUs (AMD EPYC)."]}}